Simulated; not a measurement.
{"material": "A free film of non-polar orthorhombic (Pbcn) HfO2 with (010) faces, 4 layers of cations thick, at its crystal's own lattice, bare", "series": ["A free film of HfO2 with faces that come from the fluorite cube's {100}, 4 layers of cations thick, at its crystal's own lattice, bare. What changes is the phase and its face.", "A free film of non-polar orthorhombic (Pbcn) HfO2 with (010) faces, at its crystal's own lattice, bare. What changes is the thickness.", "A free film of a compound in the phase non-polar orthorhombic (Pbcn) with (010) faces, 4 layers of cations thick, at its crystal's own lattice, bare. What changes is the compound."], "method": "Plane-wave PAW DFT in VASP 6.6.1, with static nuclei and a 600 eV cutoff, on a neutral periodic film of Hf8O16 with 14 Å of vacuum and a dipole correction. It was cut from the crystal's r²SCAN+rVV10 structure (indexed on a cell of 4.899, 5.708 and 5.204 Å at 90.0°, 90.0° and 90.0°), with a face of 4.899 × 5.204 Å at 90.0°. Energies are on a 2×2 k-mesh that is shifted off Γ. Levels are on a 2×2 one with Γ, which can miss a band's edge, and so are HSE06's energies, as differences from r²SCAN+rVV10's. One-shot HSE06 is HSE06's energy and levels on r²SCAN+rVV10's orbitals, without self-consistency. There is no vibrational energy, substrate or electrode. The learned potential PET-MAD, with an electrostatic term of ours, relaxed 346 arrangements of a face on 2 cuts between the layers of cations, with the inside held, and then 10 whole films. It also relaxed 2 starts made from the forms that like films take at another thickness or strain, in a smaller cell or in a like compound. With steps from PET-MAD, r²SCAN+rVV10 relaxed 1 structure. No larger cell was searched, and no other phase unless this film or a like one fell into it. Every atom was free, with no symmetry. The other functionals' values are single points on that structure and on its crystal's. By our own marks, a film keeps its phase if at most a twentieth of its middle layers' bonds break, as few are new, and as vectors they lie within 0.35 Å of the crystal's on average. A bond that moves by over 1.2 Å counts as broken.", "known_errors": ["r²SCAN+rVV10's bare surface energies, as means over Wulff shapes, against 17 measured on oxides, nearly all by calorimetry on powders: 28% off on average (our mark is 25%), and 7 are too large in size; the changes between them are 79% off (mark 50%), and 37 of 49 go the right way. This missed our marks. The measurements disagree too: monoclinic ZrO2 has 3.45 J/m² by its heat of solution (Radha et al., 2009), and 1.93 by that of adsorbing water (Drazin and Castro, 2015).", "r²SCAN+rVV10's shifts of the outer atoms, against 18 from diffraction on TiO2, Al2O3, MgO and ZnO: 64% off on average (our mark is 40%), and 12 are too large in size; 16 of 18 have the right sign. This missed our marks.", "The crystals' ionisation energies in HSE06, one-shot or self-consistent, against 9 from photoemission on oxides and GaN: 7% off on average (our mark is 10%), and 3 are too large in size; the changes between them are 71% off (mark 50%), and 24 of 27 go the right way. This missed our marks.", "A search with twice the effort, from another seed, found a lower form, by over 0.02 J/m², in 0 of 40 bare films that keep their phase. The largest gain was 0.00 J/m², or 0% of their mean surface energy.", "The records give the forms so found, but a film with no such start may have missed as much.", "In PBEsol, Quantum ESPRESSO's energies for each area differ from VASP's by 1.1% on average, in 82 of our bare films.", "On average over the 348 of our bare HfO2 films that had both, one-shot HSE06 differs from self-consistent HSE06 by 0.3% in the energy for each area, +0.05 eV (+0.6%) in the ionisation energy and +0.13 eV (+2.5%) in the gap.", "Another code, our DFT code, with its own PAW files, puts the polar, antipolar and tetragonal crystals' r²SCAN+rVV10 energies over the monoclinic's within 2.1 meV per cation of VASP's, and within 3.5%."], "thickness_at_the_crystal's_density_nm": 1.14, "r²SCAN+rVV10_phase": "Of the 36 bonds that its middle has as cut, it has broken 0, and it has made 0 new. As vectors they lie 0.10 Å from the crystal's. The coordination there is 5.8. So it keeps its phase.", "energies": {"about": "The film's energy over that of its crystal, for the area of its two faces, so it's their mean.", "surface_energy_J_per_m2": {"r²SCAN+rVV10": 1.739, "r²SCAN": 1.53, "PBEsol": 1.417, "LDA": 1.619, "one-shot HSE06": 1.414, "HSE06": 1.411, "spread_as_percent_of_the_main_value": 19}, "the_compound's_usual_phase": "monoclinic (P2₁/c)", "the_film's_energy_over_that_phase's_crystal_meV_per_cation": {"r²SCAN+rVV10": 812.4, "r²SCAN": 701.6, "PBEsol": 697.0, "LDA": 829.1, "one-shot HSE06": 628.1, "HSE06": 626.8}, "its_own_crystal's_part_of_that_meV_per_cation": {"r²SCAN+rVV10": 120.4, "r²SCAN": 92.7, "PBEsol": 133.1, "LDA": 184.9, "one-shot HSE06": 65.4, "HSE06": 65.5}}, "r²SCAN+rVV10_stress": {"about": "The film's stress beyond its crystal's, as the mean of its two faces. It's positive where a face would shrink, and x is along the cell's first axis.", "surface_stress_N_per_m": {"xx": 1.02, "yy": 3.39, "xy": 4.63}}, "levels_eV": {"the_top's_vacuum_over_the_bottom's": {"r²SCAN+rVV10": 0.0, "r²SCAN": 0.0, "PBEsol": 0.0, "LDA": 0.0, "HSE06": 0.0}, "about_the_edges": "Against the vacuum beside each face. The film's own edges are its last filled and first empty levels, wherever in the film they lie. The crystal's edges are those of the bulk, placed by the mean potential at the middle layers' cations, so they leave out surface states and confinement.", "the_film's_own_edges": {"r²SCAN+rVV10": {"top": {"ionisation_energy": 7.32, "electron_affinity": 2.71}, "bottom": {"ionisation_energy": 7.32, "electron_affinity": 2.71}, "gap": 4.61}, "one-shot HSE06": {"top": {"ionisation_energy": 8.09, "electron_affinity": 2.23}, "bottom": {"ionisation_energy": 8.09, "electron_affinity": 2.22}, "gap": 5.86}, "HSE06": {"top": {"ionisation_energy": 8.03, "electron_affinity": 2.29}, "bottom": {"ionisation_energy": 8.03, "electron_affinity": 2.29}, "gap": 5.75}}, "the_crystal's_edges": {"r²SCAN+rVV10": {"top": {"ionisation_energy": 7.89, "electron_affinity": 2.51}, "bottom": {"ionisation_energy": 7.89, "electron_affinity": 2.51}, "gap": 5.38}, "one-shot HSE06": {"top": {"ionisation_energy": 8.63, "electron_affinity": 2.03}, "bottom": {"ionisation_energy": 8.63, "electron_affinity": 2.03}, "gap": 6.6}, "HSE06": {"top": {"ionisation_energy": 8.61, "electron_affinity": 2.12}, "bottom": {"ionisation_energy": 8.61, "electron_affinity": 2.12}, "gap": 6.49}}}, "r²SCAN+rVV10_structure": {"about": "Coordinations are Hoppe's effective ones, with their weighted bond lengths. An anion's charge is Bader's, with its hydrogens'. A face's anions are those down to 1.2 Å under its outer layer of cations. As cut, each layer has cations at more than one height, and the spacings are between the layers' mean heights, not between single planes.", "space_group_within_0.05_A": "P2/c", "its_cut_leaves_two_like_faces": true, "the_crystal": {"coordination": 5.9, "bond_A": 2.081, "bader_charge_e": 2.67, "anions": ["8 O on 3 cations at 2.09 Å, -1.33 e"]}, "layers_of_cations_from_the_top": {"coordination": [4.8, 5.8, 5.8, 4.8], "bond_A": [2.037, 2.08, 2.08, 2.037], "bader_charge_e": [2.59, 2.66, 2.66, 2.59]}, "spacings_between_them_A": [2.787, 2.826, 2.787], "their_changes_from_the_crystal's_percent": [-2.4, -1.0, -2.4], "each_face's_anions_and_any_foreign_ones_inside": {"top": ["2 O on 2 cations at 2.01 Å, -1.28 e", "2 O on 3 cations at 2.07 Å, -1.31 e"], "bottom": ["2 O on 2 cations at 2.01 Å, -1.28 e", "2 O on 3 cations at 2.07 Å, -1.31 e"]}, "cell_A": [[4.899, 0.0, 0.0], [0.0, 5.204, 0.0], [0.0, 0.0, 24.2]], "fractional_positions": {"O": "0.7543 0.9713 0.7099; 0.2466 0.5284 0.7098; 0.2691 0.0592 0.6390; 0.7318 0.4405 0.6390; 0.7306 0.9333 0.5940; 0.2703 0.5664 0.5940; 0.7728 0.4280 0.5232; 0.2281 0.0716 0.5232; 0.7727 0.9280 0.4768; 0.2281 0.5715 0.4768; 0.7305 0.4332 0.4060; 0.2703 0.0662 0.4060; 0.7318 0.9404 0.3610; 0.2691 0.5591 0.3610; 0.7544 0.4711 0.2902; 0.2467 0.0282 0.2901", "Hf": "0.0004 0.2498 0.6824; 0.5004 0.7498 0.6646; 0.5004 0.2498 0.5726; 0.0004 0.7498 0.5441; 0.0004 0.2498 0.4559; 0.5004 0.7497 0.4274; 0.5005 0.2497 0.3354; 0.0005 0.7497 0.3176"}}, "run_times": ["a crystal's r²SCAN+rVV10 relaxation in VASP, with steps from PET-MAD, 2 runs (12 atoms): 415 to 473 s each on 16 vCPUs (AMD EPYC).", "a search of the faces with the learned potential PET-MAD, 2 runs (24 atoms): 111 to 237 s each on 16 vCPUs (AMD EPYC).", "a film's r²SCAN+rVV10 relaxation in VASP, with steps from PET-MAD (24 atoms): 413 s on 16 vCPUs (AMD EPYC).", "relaxations with the learned potential PET-MAD (24 atoms): 29 s on 8 vCPUs (AMD EPYC).", "a film's single points in VASP, in r²SCAN+rVV10, r²SCAN, PBEsol and the LDA, with Bader's charges by critic2 (24 atoms): 265 s on 16 vCPUs (AMD EPYC).", "a film's one-shot HSE06 single point in VASP, after one in r²SCAN+rVV10 (24 atoms): 154 s on 16 vCPUs (Intel Xeon).", "a film's HSE06 single point in VASP, after one in r²SCAN+rVV10 (24 atoms): 1,012 s on 16 vCPUs (AMD EPYC).", "a crystal's single points in VASP, in r²SCAN+rVV10, r²SCAN, PBEsol and the LDA, with Bader's charges by critic2 (12 atoms): 131 s on 8 vCPUs (Intel Xeon).", "a crystal's one-shot HSE06 single point in VASP, after one in r²SCAN+rVV10, 3 runs (12 atoms): 96 to 192 s each on 8 vCPUs (AMD EPYC).", "a crystal's HSE06 single point in VASP, after one in r²SCAN+rVV10 (12 atoms): 729 s on 16 vCPUs (AMD EPYC).", "a crystal's single points in VASP, in r²SCAN+rVV10, r²SCAN, PBEsol and the LDA, with Bader's charges by critic2, 2 runs (12 atoms): 176 to 228 s each on 16 vCPUs (AMD EPYC).", "a crystal's HSE06 single point in VASP, after one in r²SCAN+rVV10, 2 runs (12 atoms): 583 to 905 s each on 32 vCPUs (AMD EPYC)."]}